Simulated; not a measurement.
{"formula": "BaSO4", "space_group": "Pnma", "property": "relaxed structure and ground state", "method": {"name": "PBEsol", "program": "VASP 6.6.1", "in_general": "The crystal is relaxed with density functional theory in VASP, a plane-wave PAW code, using PBEsol, a GGA functional, with spin. DFT starts from a learned potential's guess (PET-MAD or PET-OMat) where that lies near the starting structure, and from the starting structure too where the guess goes far. A few collinear magnetic orders are tried wherever a moment survives, and the relaxation keeps the starting symmetry unless such an order lowers it. All this is at 0 K, for perfectly ordered crystals, without zero-point energy, spin–orbit coupling, a Hubbard U or long-range dispersion forces. VASP gives the energies, forces and stresses, and our own optimiser moves the atoms and the cell, with the stress corrected for the finite cutoff."}, "structure": {"cell": {"a": 8.848, "b": 5.42, "c": 7.134}, "sites": [["Ba", "4c", 0.1848, 0.25, 0.157], ["S", "4c", 0.0634, 0.25, 0.6904], ["O", "4c", 0.1863, 0.25, 0.5483], ["O", "4c", 0.4114, 0.25, 0.8944], ["O", "8d", 0.0811, 0.0265, 0.8127]], "relaxed_in": "PBEsol", "starting_structure": "a measured one from the Crystallography Open Database", "before_relaxation": {"space_group": "Pnma", "cell": {"a": 8.881, "b": 5.454, "c": 7.157}, "sites": [["Ba", "4c", 0.1845, 0.25, 0.1584], ["S", "4c", 0.0625, 0.25, 0.691], ["O", "4c", 0.1824, 0.25, 0.5501], ["O", "4c", 0.412, 0.25, 0.8927], ["O", "8d", 0.0806, 0.0301, 0.8111]]}}, "values": {"volume_Å3_per_atom": 14.26, "density_g_per_cm3": 4.53, "formation_energy_eV_per_atom": -2.351, "band_gap_eV": 6.18, "least_direct_gap_eV": 6.24, "magnetic_order": "none"}, "measured": ["Measured at 293 K: a = 8.881 Å, b = 5.454 Å and c = 7.157 Å (Paulsen et al., Zeitschrift für Kristallographie - New Crystal Structures, 2023; COD 8107510). The relaxed volume is 1.3% smaller. In the measured cell, the relaxed fractional coordinates put every atom within 0.04 Å of its measured place."], "notes_on_the_results": {"notes": ["Relaxed BaSO₄: space group Pnma, 24 atoms in the primitive cell, 14.26 Å³ per atom, 4.53 g/cm³", "Neighbours: Ba has 12 O at 2.74 to 3.31 Å. S has 4 O (1 at 1.48, 1 at 1.49 and 2 at 1.50 Å). O1 has 1 S at 1.49 Å and 3 Ba (1 at 2.79 and 2 at 3.04 Å). O2 has 1 S at 1.48 Å and 3 Ba (1 at 2.74 and 2 at 3.31 Å). O3 has 1 S at 1.50 Å and 3 Ba (1 at 2.79, 1 at 2.80 and 1 at 2.89 Å). The shortest Ba–S distance is 3.50 Å.", "Formation energy: −2.351 eV per atom, from bcc Ba (space group Im-3m), orthorhombic S₈ (space group Fddd) and O₂ molecules.", "Magnetism: no moments survive from a start with parallel spins.", "Band gap (PBEsol): 6.18 eV, indirect, from a point near k = (0, 0, 0.33) to Γ. At their nearest, the two edges' k-points lie 0.29 Å⁻¹ apart. The least direct gap is 6.24 eV, at Γ. Here k is in the reciprocal axes of the conventional cell."]}, "run_times": {"this_calculation": ["The learned potential PET-MAD, first guess at the structure, which DFT may not use (24 atoms): 11 s on 4 vCPUs (Intel Xeon).", "VASP, PBEsol single point, 2 runs (24 atoms): 1.8 min (72 k-points) and 1.9 min (18 k-points, spin-polarised, light settings) on 32 vCPUs (AMD EPYC).", "The learned potential PET-OMat, finite-difference Hessian to precondition DFT's relaxation (24 atoms): 11 s on 4 vCPUs (AMD EPYC).", "VASP, PBEsol relaxation (24 atoms, 18 k-points, 3 steps): 2.5 min on 32 vCPUs (AMD EPYC).", "VASP, PBEsol single point with band energies (24 atoms, 36 k-points, bands at 81 k-points): 3.9 min on 32 vCPUs (AMD EPYC).", "Together these used 5.3 vCPU-hours."]}}